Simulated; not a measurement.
{"series": "Responses to fields and strains: ZrO2 with 2n Bi on cation sites and n anion vacancies, in a cell of 32 formula units, stress-free", "what_changes": "the number n", "about": "These values are gathered from the members' own records, and the series may have further members that aren't given here. A pair of members is compared in the methods that have both. The methods disagree on it if two put it in opposite orders, each by more than any stated margin, and it's otherwise too close to tell if one is within that margin. Signs are counted likewise. A percentage is null where the mean size is within the margin. Agreement between methods doesn't show that they're right.", "quantities": [{"quantity": "the polar phase's mean static permittivity", "methods_and_checks": ["DFT, for one domain at 0 K, from structures that the learned potential PET-MAD proposed. Each functional has its own relaxations. Against measurements, the static permittivity of stress-free cells in r²SCAN+rVV10 had errors of −31 to +145% (8 values) in HfO2 and its alloys and −11 to +27% (6 values) in ZrO2 and its alloys."], "members": [{"member": "n = 0 (Zr32O64)", "r²SCAN+rVV10": 25.0, "r²SCAN": 25.8, "PBEsol": 26.4, "LDA": 24.5, "HSE06": 24.8}, {"member": "n = 1 (Zr30Bi2O63)", "r²SCAN+rVV10": 26.0, "r²SCAN": 26.9, "PBEsol": 27.4, "LDA": 25.6, "HSE06": 26.0}, {"member": "n = 2 (Zr28Bi4O62)", "r²SCAN+rVV10": 28.3, "r²SCAN": 29.3, "PBEsol": 29.8, "LDA": 27.6, "HSE06": 28.4}, {"member": "n = 3 (Zr26Bi6O61)", "note": "Its own record lists a doubt. Of two searches for the stress-free polar phase, before any neutral vacancy was added, the less distorted cell was kept, which lay 17% of the way to another phase or variant. The other, at 26%, was 4 meV per formula unit lower in r²SCAN+rVV10.", "r²SCAN+rVV10": 29.0, "r²SCAN": 30.3, "PBEsol": 32.0, "LDA": 28.5, "HSE06": 30.5}], "agreement": {"margin": 0.3, "all methods": {"on_each_member's_sign": {"agree": 4, "disagree": 0}, "on_each_pair's_order": {"agree": 6, "disagree": 0}}, "r²SCAN against r²SCAN+rVV10": {"on_each_member's_sign": {"agree": 4, "disagree": 0}, "on_each_pair's_order": {"agree": 6, "disagree": 0}, "mean_difference": 1.0, "mean_absolute_difference_as_percent_of_the_mean_size": 3.7, "mean_absolute_difference_in_changes_between_members_as_percent_of_their_mean_size": 11.2}, "PBEsol against r²SCAN+rVV10": {"on_each_member's_sign": {"agree": 4, "disagree": 0}, "on_each_pair's_order": {"agree": 6, "disagree": 0}, "mean_difference": 1.82, "mean_absolute_difference_as_percent_of_the_mean_size": 6.7, "mean_absolute_difference_in_changes_between_members_as_percent_of_their_mean_size": 34.3}, "LDA against r²SCAN+rVV10": {"on_each_member's_sign": {"agree": 4, "disagree": 0}, "on_each_pair's_order": {"agree": 6, "disagree": 0}, "mean_difference": -0.525, "mean_absolute_difference_as_percent_of_the_mean_size": 1.9, "mean_absolute_difference_in_changes_between_members_as_percent_of_their_mean_size": 6.3}, "HSE06 against r²SCAN+rVV10": {"on_each_member's_sign": {"agree": 4, "disagree": 0}, "on_each_pair's_order": {"agree": 6, "disagree": 0}, "mean_difference": 0.35, "mean_absolute_difference_as_percent_of_the_mean_size": 1.7, "mean_absolute_difference_in_changes_between_members_as_percent_of_their_mean_size": 36.4}}}, {"quantity": "the polar phase's e33, in C/m²", "methods_and_checks": ["DFT, for one domain at 0 K, from structures that the learned potential PET-MAD proposed. Each functional has its own relaxations. Signs are for an axis along the polarisation, as counted from the fluorite structure. This quantity wasn't checked against measurements in HfO2 or ZrO2."], "members": [{"member": "n = 0 (Zr32O64)", "r²SCAN+rVV10": -1.66, "r²SCAN": -1.48, "PBEsol": -1.56, "LDA": -1.78, "HSE06": -1.41}, {"member": "n = 1 (Zr30Bi2O63)", "r²SCAN+rVV10": -1.52, "r²SCAN": -1.36, "PBEsol": -1.44, "LDA": -1.65, "HSE06": -1.31}, {"member": "n = 2 (Zr28Bi4O62)", "r²SCAN": -1.64, "PBEsol": -1.79, "LDA": -1.76, "HSE06": -1.54}, {"member": "n = 3 (Zr26Bi6O61)", "note": "Its own record lists a doubt. Of two searches for the stress-free polar phase, before any neutral vacancy was added, the less distorted cell was kept, which lay 17% of the way to another phase or variant. The other, at 26%, was 4 meV per formula unit lower in r²SCAN+rVV10.", "r²SCAN": -0.92, "PBEsol": -1.06, "LDA": -1.24, "HSE06": -0.95}]}, {"quantity": "the polar phase's d33 with its plane clamped, in pm/V", "methods_and_checks": ["DFT, for one domain at 0 K, from structures that the learned potential PET-MAD proposed. Each functional has its own relaxations. Signs are for an axis along the polarisation, as counted from the fluorite structure. This quantity wasn't checked against measurements in HfO2 or ZrO2."], "members": [{"member": "n = 0 (Zr32O64)", "r²SCAN+rVV10": -4.43, "r²SCAN": -3.9, "PBEsol": -4.29, "LDA": -4.76, "HSE06": -3.56}, {"member": "n = 1 (Zr30Bi2O63)", "r²SCAN+rVV10": -4.34, "r²SCAN": -3.84, "PBEsol": -4.24, "LDA": -4.72, "HSE06": -3.57}, {"member": "n = 2 (Zr28Bi4O62)", "note": "Its own record lists a doubt. The polar phase's softest strain has a modulus of 43 GPa in r²SCAN+rVV10, 41 GPa in r²SCAN, 35 GPa in PBEsol, 61 GPa in LDA and 44 GPa in HSE06, so the constants d that involve it are uncertain.", "r²SCAN": -5.62, "PBEsol": -7.3, "LDA": -5.7, "HSE06": -4.91}, {"member": "n = 3 (Zr26Bi6O61)", "note": "Its own record lists a doubt. Of two searches for the stress-free polar phase, before any neutral vacancy was added, the less distorted cell was kept, which lay 17% of the way to another phase or variant. The other, at 26%, was 4 meV per formula unit lower in r²SCAN+rVV10. The polar phase's softest strain has a modulus of 27 GPa in r²SCAN+rVV10, 34 GPa in r²SCAN, 15 GPa in PBEsol, 43 GPa in LDA and 20 GPa in HSE06, so the constants d that involve it are uncertain.", "r²SCAN": -2.9, "PBEsol": -4.33, "LDA": -4.49, "HSE06": -2.54}]}, {"quantity": "the tetragonal phase's mean static permittivity", "methods_and_checks": ["DFT, for one domain at 0 K, from structures that the learned potential PET-MAD proposed. Each functional has its own relaxations. Against measurements, the static permittivity of stress-free cells in r²SCAN+rVV10 had errors of −31 to +145% (8 values) in HfO2 and its alloys and −11 to +27% (6 values) in ZrO2 and its alloys."], "members": [{"member": "n = 0 (Zr32O64)", "r²SCAN+rVV10": 48.7, "r²SCAN": 56.8, "PBEsol": 51.5, "LDA": 40.2, "HSE06": 52.3}, {"member": "n = 1 (Zr30Bi2O63)", "note": "In r²SCAN and HSE06 the tetragonal cell has distorted with the cell's own period, and only 65 to 72% of the Hf and Zr that could have eight bonds keep them. That can halve its permittivity. The other methods are in a less distorted form.", "r²SCAN+rVV10": 46.8, "r²SCAN": 42.7, "PBEsol": 51.4, "LDA": 41.0, "HSE06": 37.6}, {"member": "n = 2 (Zr28Bi4O62)", "note": "In every method the tetragonal cell has distorted with the cell's own period, and only 71 to 76% of the Hf and Zr that could have eight bonds keep them. That can halve its permittivity.", "r²SCAN+rVV10": 41.8, "r²SCAN": 46.9, "PBEsol": 44.6, "LDA": 37.1, "HSE06": 46.5}, {"member": "n = 3 (Zr26Bi6O61)", "note": "In r²SCAN, PBEsol and HSE06 the tetragonal cell has distorted with the cell's own period, and only 43 to 62% of the Hf and Zr that could have eight bonds keep them. That can halve its permittivity. The other methods are in a less distorted form. In r²SCAN+rVV10 the tetragonal cell would deform if it were wholly free, so its permittivity is only that of a held cell. The other methods weren't tested for that.", "PBEsol": 42.9, "LDA": 43.0, "HSE06": 45.9}]}, {"quantity": "the monoclinic phase's mean static permittivity", "methods_and_checks": ["DFT, for one domain at 0 K, from structures that the learned potential PET-MAD proposed. Each functional has its own relaxations. Against measurements, the static permittivity of stress-free cells in r²SCAN+rVV10 had errors of −31 to +145% (8 values) in HfO2 and its alloys and −11 to +27% (6 values) in ZrO2 and its alloys."], "members": [{"member": "n = 0 (Zr32O64)", "r²SCAN+rVV10": 19.8, "r²SCAN": 20.1, "PBEsol": 20.6, "LDA": 19.5, "HSE06": 19.2}, {"member": "n = 1 (Zr30Bi2O63)", "r²SCAN+rVV10": 20.8, "r²SCAN": 21.1, "PBEsol": 21.6, "LDA": 20.4, "HSE06": 20.3}, {"member": "n = 2 (Zr28Bi4O62)", "note": "In r²SCAN+rVV10 the monoclinic cell lies 26% of the way from the pure phase to the tetragonal phase, so its permittivity can be far from an undistorted one's.", "r²SCAN+rVV10": 22.2, "r²SCAN": 22.5, "PBEsol": 22.5, "LDA": 21.5, "HSE06": 21.7}, {"member": "n = 3 (Zr26Bi6O61)", "r²SCAN+rVV10": 22.1, "r²SCAN": 22.6, "PBEsol": 22.9, "LDA": 21.7, "HSE06": 22.0}], "agreement": {"margin": 0.2, "all methods": {"on_each_member's_sign": {"agree": 4, "disagree": 0}, "on_each_pair's_order": {"agree": 5, "disagree": 0, "too_close_to_tell": 1}}, "r²SCAN against r²SCAN+rVV10": {"on_each_member's_sign": {"agree": 4, "disagree": 0}, "on_each_pair's_order": {"agree": 5, "disagree": 0, "too_close_to_tell": 1}, "mean_difference": 0.35, "mean_absolute_difference_as_percent_of_the_mean_size": 1.6, "mean_absolute_difference_in_changes_between_members_as_percent_of_their_mean_size": 7.1}, "PBEsol against r²SCAN+rVV10": {"on_each_member's_sign": {"agree": 4, "disagree": 0}, "on_each_pair's_order": {"agree": 5, "disagree": 0, "too_close_to_tell": 1}, "mean_difference": 0.675, "mean_absolute_difference_as_percent_of_the_mean_size": 3.2, "mean_absolute_difference_in_changes_between_members_as_percent_of_their_mean_size": 17.6}, "LDA against r²SCAN+rVV10": {"on_each_member's_sign": {"agree": 4, "disagree": 0}, "on_each_pair's_order": {"agree": 5, "disagree": 0, "too_close_to_tell": 1}, "mean_difference": -0.45, "mean_absolute_difference_as_percent_of_the_mean_size": 2.1, "mean_absolute_difference_in_changes_between_members_as_percent_of_their_mean_size": 14.1}, "HSE06 against r²SCAN+rVV10": {"on_each_member's_sign": {"agree": 4, "disagree": 0}, "on_each_pair's_order": {"agree": 5, "disagree": 0, "too_close_to_tell": 1}, "mean_difference": -0.425, "mean_absolute_difference_as_percent_of_the_mean_size": 2.0, "mean_absolute_difference_in_changes_between_members_as_percent_of_their_mean_size": 17.6}}}]}